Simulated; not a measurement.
{"formula": "Ba2CuO4", "space_group": "I4/mmm", "property": "phonon spectrum", "method": {"name": "harmonic phonons by finite displacements in r²SCAN", "program": "The DFT code for the forces and phonopy 4.13 for the interpolation, with our own scripts for the force constants and sums", "known_error": "In our tests on crystals that r²SCAN makes metals without moments, the entropy at 298 K was typically 2% from the measured one and at worst 13% too low (13 crystals), the highest optical frequency at Γ, without any longitudinal shift, typically 4% and at worst 14% (14), and the zone's boundary wasn't tested."}, "notes": ["The force constants are from frozen waves at 10 distinct wavevectors, on a superlattice that is at least 11 Å across.", "The electrons are smeared by 0.15 eV, which weakens any anomaly that comes from the Fermi surface.", "The sums over the modes are given whether or not the crystal survives to each temperature, and leave out anharmonicity, thermal expansion and the electrons' part.", "The k-points can move a metal's low modes far: in our tests a denser mesh raised one by half in one metal, and made a large imaginary one real in another.", "An instability that the Fermi surface causes between the calculated wavevectors could be missed, as could a weak one to a uniform strain.", "The Debye temperature is that of a Debye spectrum with the same mean frequency, and can lie far from the usual one, which rests on the sound waves.", "The dispersion's lines are in the reciprocal axes of the conventional cell, and run from Γ up to the wave that doubles the primitive cell. A point with * is interpolated, which is least sure for the lowest branches, and can make a real mode imaginary.", "Wavevectors q are in the reciprocal axes of the conventional cell."], "caution": "Some of these results are doubtful; see the notes after them.", "values": {"has_imaginary_modes": false, "highest_frequency_cm-1": 525, "optical_frequencies_at_gamma_cm-1": [99, 99, 159, 159, 162, 170, 256, 256, 267, 292, 292, 325, 325, 342, 418, 418, 453, 468], "frequencies_at_zone_boundary_cm-1": {"q = (0, 0, 1)": [45, 45, 84, 84, 94, 137, 159, 159, 183, 254, 254, 268, 293, 293, 326, 326, 332, 413, 418, 418, 525], "q = (1/2, 0, 1/2)": [87, 93, 97, 108, 128, 145, 168, 189, 215, 234, 282, 293, 301, 303, 308, 335, 389, 389, 414, 444, 484], "q = (1/2, 1/2, 0)": [110, 111, 114, 127, 131, 131, 210, 217, 221, 230, 232, 249, 256, 331, 332, 338, 338, 357, 385, 473, 476]}, "dispersion_cm-1": {"(ζ, 0, 0)": {"ζ = 0": [0, 0, 0, 99, 99, 159, 159, 162, 170, 256, 256, 267, 292, 292, 325, 325, 342, 418, 418, 453, 468], "ζ = 1/4*": [46, 55, 97, 101, 107, 143, 151, 178, 209, 226, 269, 290, 293, 299, 302, 323, 366, 367, 388, 458, 469], "ζ = 1/2": [87, 93, 93, 118, 121, 146, 168, 189, 216, 234, 282, 292, 300, 302, 309, 335, 389, 389, 414, 445, 483], "ζ = 3/4*": [60, 73, 87, 100, 123, 141, 149, 182, 201, 227, 270, 291, 291, 300, 301, 324, 361, 378, 388, 426, 509], "ζ = 1": [45, 45, 84, 84, 94, 137, 159, 159, 183, 254, 254, 268, 293, 293, 326, 326, 332, 413, 418, 418, 525]}, "(ζ, ζ, 0)": {"ζ = 0": [0, 0, 0, 99, 99, 159, 159, 162, 170, 256, 256, 267, 292, 292, 325, 325, 342, 418, 418, 453, 468], "ζ = 1/8*": [30, 36, 72, 99, 105, 145, 161, 173, 182, 234, 257, 286, 292, 297, 302, 336, 353, 358, 391, 464, 468], "ζ = 1/4": [60, 76, 91, 101, 115, 116, 138, 183, 198, 207, 221, 250, 275, 316, 322, 339, 346, 363, 372, 470, 472], "ζ = 3/8*": [97, 105, 108, 123, 124, 139, 156, 200, 220, 223, 228, 231, 258, 328, 333, 339, 347, 356, 380, 472, 472], "ζ = 1/2": [110, 111, 114, 127, 131, 131, 210, 217, 221, 230, 232, 249, 256, 331, 332, 338, 338, 357, 385, 473, 476]}, "(0, 0, ζ)": {"ζ = 0": [0, 0, 0, 99, 99, 159, 159, 162, 170, 256, 256, 267, 292, 292, 325, 325, 342, 418, 418, 453, 468], "ζ = 1/4*": [15, 15, 32, 97, 97, 159, 159, 159, 173, 255, 255, 267, 292, 292, 325, 325, 340, 418, 418, 441, 483], "ζ = 1/2": [29, 29, 61, 93, 93, 151, 159, 159, 179, 254, 254, 268, 293, 293, 325, 325, 337, 418, 418, 427, 504], "ζ = 3/4*": [40, 40, 84, 87, 87, 142, 159, 159, 183, 254, 254, 268, 293, 293, 326, 326, 333, 417, 418, 418, 519], "ζ = 1": [45, 45, 84, 84, 94, 137, 159, 159, 183, 254, 254, 268, 293, 293, 326, 326, 332, 413, 418, 418, 525]}}, "density_of_states": {"bin_width_cm-1": 40, "percent_of_modes": [1, 4, 16, 11, 8, 11, 7, 10, 12, 9, 2, 6, 3, 0]}, "mean_frequency_cm-1": 248, "mean_frequency_by_element_cm-1": {"Ba": 115, "Cu": 247, "O": 314}, "debye_temperature_of_the_mean_frequency_K": 475, "widest_gap_cm-1": 0, "zero_point_energy_meV_per_atom": 46.1, "vibrational_free_energy_meV_per_atom": {"50 K": 46, "100 K": 43, "200 K": 30, "298 K": 8, "600 K": -101, "1000 K": -303}, "vibrational_entropy_J_per_K_mol_atoms": {"50 K": 2.0, "100 K": 7.2, "200 K": 17.7, "298 K": 25.9, "600 K": 42.0, "1000 K": 54.5}, "isochoric_heat_capacity_J_per_K_mol_atoms": {"50 K": 4.4, "100 K": 11.1, "200 K": 18.8, "298 K": 21.8, "600 K": 24.1, "1000 K": 24.6}, "isochoric_specific_heat_at_298_K_J_per_g_K": 0.379, "mean_on_site_force_constant_N_per_m": {"Ba": 120, "Cu": 269, "O": 102}, "rms_displacement_along_one_axis_at_298_K_Å": {"Ba": 0.081, "Cu": 0.072, "O": 0.1}, "rms_displacement_along_one_axis_at_0_K_Å": {"Ba": 0.035, "Cu": 0.037, "O": 0.063}, "rms_displacement_by_axis_at_298_K_Å": {"Ba": {"c": 0.073, "perpendicular to c": 0.085}, "Cu": {"c": 0.067, "perpendicular to c": 0.075}, "O": {"c": 0.09, "perpendicular to c": 0.105}}}, "structure": {"cell": {"a": 4.007, "c": 12.924}, "sites": [["Ba", "4e", 0, 0, 0.3583], ["Cu", "2a", 0, 0, 0], ["O", "4c", 0, 0.5, 0], ["O", "4e", 0, 0, 0.1468]], "relaxed_in": "r²SCAN", "starting_structure": "a calculated one from the Alexandria database"}, "ground_state": {"method": "r²SCAN", "program": "dft", "energy_above_hull_meV_per_atom": 64, "magnetic_order": "none"}, "notes_on_the_results": {"notes": ["The zone's boundary is listed only where a wave doubles the cell. The softest mode there has 65% of its kinetic energy on Ba, 18% on Cu and 17% on O, and moves the atoms mostly perpendicular to c.", "The spectrum has no gap wider than 6 cm⁻¹.", "It's calculated as a metal, without LO–TO splitting, so if the real crystal has a gap, the top of each band of modes may be too low.", "The remaining notes are on the crystal's structure and ground state.", "By the formula's charges, there are holes on its Cu or its anions, which r²SCAN may spread too far. So the real crystal may have moments or a gap, as most other salts with such holes do in our calculations."]}, "run_times": {"this_property": ["r²SCAN single point (7 atoms, 1,024 k-points): 18 s on 4 vCPUs (Intel Xeon).", "r²SCAN single point, 48 runs: from 24 s (7 atoms, 1,024 k-points) to 2.7 min (28 atoms, 256 k-points) on 16 vCPUs (Intel Xeon), summing to 55 min.", "phonopy, phonon spectrum and thermal properties from given force constants (7 atoms): 3 s on 4 vCPUs (Intel Xeon).", "phonopy, phonon density of states from given force constants (7 atoms): 2 s on 4 vCPUs (Intel Xeon).", "phonopy, phonon dispersion from given force constants (7 atoms): 2 s on 4 vCPUs (Intel Xeon).", "Together these used 15 vCPU-hours."]}}